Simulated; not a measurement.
{"formula": "Li2CaGeO4", "space_group": "I-42m", "property": "point defect", "of": {"defect": "interstitial H"}, "method": {"name": "r²SCAN supercell at one k-point, searched from several starting structures in PBEsol, corrected for its size, and set against HSE06's band edges", "program": "VASP 6.6.1, with our DFT code for the band edges and the permittivity, and pydefect 0.10.1 for the correction", "known_error": "Hydrogen's levels were 0.07 eV from measured ones on average in eight semiconductors, though in wide gaps it came out deep where a shallow state is also seen; formation energies were 0.5 eV off for Schottky and Frenkel pairs, nearly all in halides, and a like calculation of neutral oxygen vacancies was 0.8 eV off."}, "notes": ["Charges from +1 to −1 were calculated, in a supercell of 64 atoms whose images lie 9.8 Å apart. There, at one mean-value k-point, away from Γ, VASP relaxed nine defect structures with PBEsol, and then, with r²SCAN, the best at each charge that the defect held. A relaxation stops, often at its first step in the second functional, once it is predicted to gain under 4 meV more in the first or 8 meV in the second, and that gain is counted. One that runs out of steps may have up to 50 meV left. The size correction (after Kumagai and Oba) uses a static permittivity of 8.2 to 12.1 by axis.", "Only its likeliest places were calculated, so a lower one may have been missed. Only the nearest neighbours are listed, so longer bonds may be left out. HSE06 often makes so wide a gap too narrow, by a few tenths of an eV or, in the widest, by over 2 eV, so levels may lie further from one edge or both than is given, and one just inside the true gap may be missed. The edges' error also passes into the formation energies of charged states, and of those with a shallow or localised carrier.", "The remaining notes are on the crystal's structure and ground state.", "The gap in r²SCAN is typically 20 to 30% too narrow, by our tests."], "caution": "Some of these results are doubtful; see the notes after them.", "values": {"host_band_gap_eV": 6.17, "stable_charges": [1, -1], "transition_levels": [{"charges": "+1/-1", "above_valence_band_eV": 4.32, "below_conduction_band_eV": 1.86}], "formation_energy_with_fermi_level_at_valence_band_top_eV": {"+1": -1.53, "-1": 7.11}, "formation_energy_with_fermi_level_in_mid_gap_eV": 1.56, "growth_for_these_energies": {"favours_the_defect": "most", "chemical_potentials_from_elements_at_0_K_eV": {"H": -0.71}, "in_equilibrium_with": ["H₂ gas at 1000 K and 1 bar"]}}, "structure": {"cell": {"a": 5.124, "c": 6.583}, "sites": [["Li", "4d", 0, 0.5, 0.25], ["Ca", "2a", 0, 0, 0], ["Ge", "2b", 0, 0, 0.5], ["O", "8i", 0.2019, 0.2019, 0.3508]], "relaxed_in": "r²SCAN", "starting_structure": "a measured one from the Crystallography Open Database"}, "ground_state": {"method": "r²SCAN", "program": "our DFT code", "energy_above_hull_meV_per_atom": 0, "magnetic_order": "none"}, "notes_on_the_results": {"notes": ["Aligned by the mean electrostatic potential, HSE06's valence-band top lies 0.83 eV below r²SCAN's, and its conduction-band bottom 0.25 eV above r²SCAN's, whose gap is 5.09 eV with the supercell's settings. Unless it is said below, a deep level stays put while those edges move, so its depth changes by that edge's shift.", "The level (+1/−1) takes more than one electron at once (negative U), and there the charge 0 lies 0.48 eV higher with its electron self-trapped (and its self-interaction taken out).", "At a charge of +1, it has 1 O at 0.99 Å. At a charge of −1, it has 1 Ge at 1.65 Å, 2 Li at 1.93 Å and 1 Ca at 2.09 Å.", "The following capture's numbers are only for information, and aren't settled, since one of its two states is never stable. At a charge of 0 the defect can capture a hole from the valence-band top, which frees 4.80 eV. The atoms then move, by 3.4 amu^½ Å in mass-weighted distance, and give 2.08 eV to phonons, so the emission peaks at 2.72 eV. Of that relaxation, 0.43 eV is the correction for the cell's size, mostly for the ions' polarisation beyond it. The motion and its forces are only those within the cell. By the forces that set off that motion, the phonons' mean energy is 60 meV, and so the Huang–Rhys factor is 35. That makes the band 0.83 eV wide at half its height in the cold, and 0.92 eV at 300 K. The two states' parabolas cross 0.89 eV up, which is the classical barrier to capture without light. Any error in HSE06's gap passes into these energies. This capture is at the level (+1/0), 4.80 eV above the valence-band top and 1.37 eV below the conduction-band bottom. That isn't among the levels above, since the state at a charge of 0 misses being stable by 0.48 eV where it comes nearest. In that state the electron traps itself. 36% of its orbital is on one Ge, with 51% in all on four O nearby. The Ge's 4 bonds to O, of 1.75 to 1.87 Å, lengthen by between 0.07 and 0.31 Å.", "With the Fermi level at the valence-band top, the formation energy is 3.27 eV at a charge of 0. By these runs that charge is never stable.", "H₂ is taken as no richer than at 1000 K and 1 bar, and all else is at 0 K. Steam and hydrogen's other gaseous compounds are counted only as solids at 0 K, so in a crystal that hydrogen reduces easily the true formation energy is higher. With the Fermi level less than 1.53 eV above the valence-band top its energy is below zero, so it would form until it had pushed the Fermi level back."]}, "run_times": {"this_property": ["Our DFT code, r²SCAN single point (8 atoms, 5×5×5 k-mesh): 5 s on 4 vCPUs (AMD EPYC).", "Our DFT code, HSE06 single point with band energies (8 atoms, 75 k-points, bands at 3 k-points): 18 s on 16 vCPUs (AMD EPYC).", "Our DFT code, r²SCAN single point with band energies (8 atoms, 6×6×6 k-mesh, bands at 4 k-points): 7 s on 4 vCPUs (AMD EPYC).", "Our DFT code, r²SCAN DFPT Γ-point phonons, permittivity and Born charges with their ground state (8 atoms, 5×5×5 k-mesh, further k-points of its own for the field's response): 22 s on 4 vCPUs (AMD EPYC).", "pydefect, finite-size charge corrections, 15 runs: 2 to 3 s each on 4 vCPUs, summing to 36 s.", "Its runs, timed or not, include those on the perfect crystal, and any on an element, but not those behind its hull of competing phases."]}}